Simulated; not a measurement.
{"formula": "Fe2MnGa", "space_group": "Fm-3m", "property": "relaxed structure and ground state", "method": {"name": "rev-vdW-DF2", "program": "VASP 6.6.1", "in_general": "The crystal is relaxed with density functional theory in VASP, a plane-wave PAW code, using rev-vdW-DF2, a nonlocal van der Waals functional, with spin. DFT starts from a learned potential's guess (PET-MAD or PET-OMat) where that lies near the starting structure, and from the starting structure too where the guess goes far. A few collinear magnetic orders are tried wherever a moment survives, and the relaxation keeps the starting symmetry unless such an order lowers it. All this is at 0 K, for perfectly ordered crystals, without zero-point energy, spin–orbit coupling or a Hubbard U. VASP gives the energies, forces and stresses, and our own optimiser moves the atoms and the cell, with the stress corrected for the finite cutoff.", "caveats": ["This functional's exchange is a GGA's, which makes a magnetic insulator's gap far too narrow, or closes it. In our test rev-vdW-DF2 gave NiCl₂ 1.0 eV, where HSE06 gave 4.2."]}, "notes": ["This functional's exchange is a GGA's, which makes a magnetic insulator's gap far too narrow, or closes it. In our test rev-vdW-DF2 gave NiCl₂ 1.0 eV, where HSE06 gave 4.2."], "structure": {"cell": {"a": 5.65}, "sites": [["Fe", "8c", 0.25, 0.25, 0.25], ["Mn", "4a", 0, 0, 0], ["Ga", "4b", 0.5, 0.5, 0.5]], "relaxed_in": "rev-vdW-DF2", "starting_structure": "a calculated one from the Materials Project", "before_relaxation": {"space_group": "Fm-3m", "cell": {"a": 5.693}, "sites": [["Fe", "8c", 0.25, 0.25, 0.25], ["Mn", "4a", 0, 0, 0], ["Ga", "4b", 0.5, 0.5, 0.5]]}}, "values": {"volume_Å3_per_atom": 11.27, "density_g_per_cm3": 8.7, "formation_energy_eV_per_atom": -0.088, "band_gap_eV": 0.0, "magnetic_order": "antiferromagnetic", "net_spin_moment_μB_per_formula_unit": 0.0, "largest_atomic_spin_moment_μB": 2.26}, "notes_on_the_results": {"notes": ["Relaxed Fe₂MnGa: space group Fm-3m, 4 atoms in the primitive cell, 11.27 Å³ per atom, 8.70 g/cm³", "Neighbours: Fe has 4 Ga at 2.45 Å, 4 Mn at 2.45 Å and 6 Fe at 2.83 Å. Mn has 8 Fe at 2.45 Å and 6 Ga at 2.83 Å. Ga has 8 Fe at 2.45 Å and 6 Mn at 2.83 Å. The shortest Mn–Mn distance is 4.00 Å and Ga–Ga 4.00 Å.", "Formation energy: −0.088 eV per atom, from ferromagnetic bcc Fe (space group Im-3m), antiferromagnetic γ-Mn (space group I4/mmm, not its usual form) and α-Ga (space group Cmce).", "Magnetism: antiferromagnetic, with no net moment. Spins are opposed in half of the Mn–Mn pairs at 4.00 Å and in all at 5.65 Å. The spins form alternating (111) layers, 3.3 Å apart. The moments within atomic spheres, whose radii are about 0.4 of each atom's shortest bond and so grow with it, are Mn ±2.26 μB.", "This is the lowest state found from 13 collinear starts. On the structure relaxed from parallel spins, rougher runs with fewer k-points give the states these energies in meV per Mn, by the share of Mn–Mn pairs that are opposed: this order (half at 4.00 Å), −23; 2/3 at 4.00 Å, −22; parallel, 0; no moments, +661. With each relaxed and with the full k-points, this state lies 23 meV per Mn below parallel spins.", "Band gap (rev-vdW-DF2): none, so it is a metal. The density of states at the Fermi level, averaged over about 0.1 eV, is 0.30 per eV per atom."]}, "run_times": {"this_calculation": ["The learned potential PET-OMat, first guess at the structure, which DFT may not use (4 atoms): 9 s on 4 vCPUs (AMD EPYC).", "VASP, rev-vdW-DF2 single point, 17 runs: from 33 s (4 atoms, 8×8×8 k-mesh, light settings) to 7.3 min (8 atoms, 1,372 k-points, spin-polarised) on 16 vCPUs, summing to 35 min.", "The learned potential PET-OMat, finite-difference Hessian to precondition DFT's relaxation, 7 runs: from 7 s to 9 s (both of those: 4 atoms) on 4 vCPUs (Intel Xeon), summing to 58 s.", "VASP, rev-vdW-DF2 relaxation, 8 runs: from 64 s (4 atoms, 432 k-points, 3 steps) to 12 min (8 atoms, 1,372 k-points, spin-polarised, 3 steps) on 16 vCPUs, summing to 34 min.", "VASP, rev-vdW-DF2 single point with band energies (8 atoms, 1,372 k-points, bands at 150 k-points, spin-polarised): 7.7 min on 16 vCPUs (Intel Xeon).", "Together these used 21 vCPU-hours."]}}